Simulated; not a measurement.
{"formula": "CrRh5Ir2", "space_group": "I4/mmm", "property": "optical response and colour of a metal", "method": {"name": "r²SCAN", "program": "dft", "known_error": "In our tests on 21 metals, its reflectance near 633 nm missed the measured one by 4 percentage points in the median, but by 19 to 28 in copper, TiN and AuAl₂, and in an earlier test by 38 in VN."}, "notes": ["The spectrum is that of independent particles, without local fields or spin–orbit coupling. The free electrons' damping isn't calculated, but taken as 0.1 eV. The transitions between bands are smeared by 0.1 eV, and their lifetimes, which would smooth peaks and dips, are left out.", "A reflectance is a flat surface's at normal incidence, and the colour is that of its mirror reflection in daylight. They and ε are means over polarisations. The film is free-standing and has that mean ε, and the sunlight is AM1.5G. The sphere is far smaller than the wavelength, and a value for a range is a mean over photon energy.", "These are the figures of the magnetic order that is given, and can change much with that order. The plasma energy and colour can be far off if the moments are false.", "The lowest plasmon is taken as the first energy at which ε₁ rises through zero with an ε₂ under 2, or under 5 if that zero is sharp. The strongest peak of energy loss can lie far higher. Over 8 eV ε₁ often grazes zero, so the plasmon can be many eV wide, and another zero could have counted. Its energy hasn't been tested against measurement.", "The remaining notes are on the crystal's structure and ground state.", "r²SCAN puts the magnetic metals Cr, Fe and Co too low in energy beside many of their compounds, so one that has been made can seem unstable, most of all where that element is among its competing phases.", "r²SCAN can give a metal moments that are too large, or that the real one lacks, and can choose the wrong order."], "caution": "The crystal's structure or ground state is in some doubt; see the notes after the results.", "values": {"unscreened_plasma_energy_of_free_electrons_eV": 7.16, "least_unscreened_plasma_energy_over_polarisations_eV": 6.61, "polarisation_of_plasmon_and_onset": "across c", "lowest_plasmon_eV": 9.04, "interband_onset_eV": null, "reflectance_percent": {"450 nm": 72, "550 nm": 76, "633 nm": 76, "650 nm": 76}, "permittivity_at_633_nm": {"ε1": -25, "ε2": 40}, "interband_ε2": {"0.5 eV": 139, "0.75 eV": 93, "1 eV": 75, "1.25 eV": 57, "1.5 eV": 54, "2 eV": 39, "3 eV": 20, "5 eV": 5.0}, "plasmonic_quality_−ε1/ε2_at_633_nm": 0.62, "colour_CIELAB": {"L*": 90, "a*": -1, "b*": 3, "C*": 3}, "sunlight_absorbed_by_an_opaque_piece_percent": 22, "daylight_through_a_10_nm_film_percent": 9, "width_of_hyperbolic_range_eV": 0.0, "absorption_of_a_small_sphere_in_water_um2_per_um3": {"400 to 700 nm": 7.3, "700 to 1350 nm": 1.9}, "mean_interband_ε2_from_800_to_2500_nm": 78}, "structure": {"cell": {"a": 3.797, "c": 15.289}, "sites": [["Cr", "2a", 0, 0, 0], ["Rh", "2b", 0, 0, 0.5], ["Rh", "8g", 0, 0.5, 0.1247], ["Ir", "4e", 0, 0, 0.2519]], "relaxed_in": "r²SCAN", "starting_structure": "a calculated one from the Alexandria database"}, "ground_state": {"method": "r²SCAN", "program": "dft", "energy_above_hull_meV_per_atom": 33, "magnetic_order": "ferromagnetic", "kind_of_order_is_decided_in_this_method": false}, "notes_on_the_results": {"notes": ["The free electrons' plasma energy is 7.16 eV (7.4 across c and 6.6 along c). The plasmon is given for light polarised across c, where the crystal conducts best. With the transitions between bands, the lowest plasmon lies at 9.04 eV, where that polarisation's ε₁ rises through zero and ε₂, with the free electrons' part, is 1.9.", "For light polarised across c, the ε₂ of the transitions between bands is already over 1 at 0.3 eV, the lowest energy that is looked at, so no onset is given. A clear window, in which it stays under 1 just above the plasmon, is looked for only where the plasmon lies under 5 eV.", "At 633 nm, depending on the polarisation, it reflects 77% across c and 73% along c, a contrast of 4 points.", "The absorption of a small sphere of it in water has no strong, clear peak between 0.5 and 5 eV, but rises to 71 μm² per μm³ by 5 eV. The sphere's plasmon needs ε₁ near −3.5 and a small ε₂.", "The remaining notes are on the crystal's structure and ground state.", "The magnetic order is undecided, since the lowest states are too close to rank with confidence."]}, "run_times": {"this_property": ["r²SCAN single point with independent-particle optics (8 atoms, 784 k-points, 392-point k-mesh for the optics, 146 bands, k·p interpolation between the k-points, spin-polarised): 4.2 min on 4 vCPUs (AMD EPYC)."]}}